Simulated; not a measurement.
{"formula": "K6Yb3P5S20", "space_group": "C2/c", "property": "a calculation that gave no result", "of": "relaxed structure and ground state", "method": {"name": "AM05", "program": "VASP 6.6.1", "in_general": "The crystal is relaxed with density functional theory in VASP, a plane-wave PAW code, using AM05, a GGA functional, with spin. DFT starts from a learned potential's guess (PET-MAD or PET-OMat) where that lies near the starting structure, and from the starting structure too where the guess goes far. A few collinear magnetic orders are tried wherever a moment survives, and the relaxation keeps the starting symmetry unless such an order lowers it. All this is at 0 K, for perfectly ordered crystals, without zero-point energy, spin–orbit coupling, a Hubbard U or long-range dispersion forces. VASP gives the energies, forces and stresses, and our own optimiser moves the atoms and the cell, with the stress corrected for the finite cutoff."}, "notes": ["Its times may leave out other runs that it had begun."], "structure": {"relaxed_in": null, "starting_structure": "a measured one from the Crystallography Open Database", "before_relaxation": {"space_group": "C2/c", "cell": {"a": 27.12, "b": 12.551, "c": 25.193, "beta": 118.94}, "sites": [["K", "8f", 0.0308, 0.1786, 0.0217], ["K", "8f", 0.0686, 0.2107, 0.2303], ["K", "8f", 0.0722, 0.2054, 0.732], ["K", "8f", 0.1682, 0.3326, 0.577], ["K", "8f", 0.1779, 0.4018, 0.3624], ["K", "8f", 0.2178, 0.2899, 0.0736], ["Yb", "8f", 0.0141, 0.4903, 0.8775], ["Yb", "8f", 0.125, 0.0062, 0.4374], ["Yb", "8f", 0.2327, 0.0302, 0.2434], ["P", "8f", 0.0674, 0.2624, 0.4078], ["P", "8f", 0.0831, 0.2621, 0.9056], ["P", "8f", 0.1267, 0.4623, 0.69], ["P", "8f", 0.1697, 0.0006, 0.5947], ["P", "8f", 0.1773, 0.0278, 0.3362], ["S", "8f", 0.021, 0.1267, 0.3848], ["S", "8f", 0.0341, 0.1338, 0.8969], ["S", "8f", 0.0454, 0.356, 0.4604], ["S", "8f", 0.0503, 0.3509, 0.332], ["S", "8f", 0.0505, 0.3483, 0.8263], ["S", "8f", 0.0679, 0.3733, 0.6204], ["S", "8f", 0.0821, 0.4445, 0.2177], ["S", "8f", 0.0863, 0.3658, 0.9706], ["S", "8f", 0.0935, 0.0479, 0.5278], ["S", "8f", 0.0951, 0.0302, 0.3158], ["S", "8f", 0.1503, 0.2248, 0.4515], ["S", "8f", 0.1599, 0.2024, 0.9277], ["S", "8f", 0.163, 0.1311, 0.1393], ["S", "8f", 0.1736, 0.4496, 0.1634], ["S", "8f", 0.1819, 0.3695, 0.7601], ["S", "8f", 0.1911, 0.1003, 0.7954], ["S", "8f", 0.1958, 0.1628, 0.3013], ["S", "8f", 0.2087, 0.1166, 0.6585], ["S", "8f", 0.2154, 0.0325, 0.0523], ["S", "8f", 0.2264, 0.0249, 0.4279]]}}, "notes_on_the_results": {"notes": ["It was stopped before it finished."]}, "run_times": {"this_calculation": ["The learned potential PET-MAD, first guess at the structure, which DFT may not use (136 atoms): 44 s on 4 vCPUs (AMD EPYC).", "VASP, AM05 single point, unfinished, 2 runs (136 atoms, 3 k-points, spin-polarised, light settings): 10 h each on 32 vCPUs.", "Together these used 640 vCPU-hours."]}}